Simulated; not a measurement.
{"formula": "Y2Zn3Ge", "space_group": "Fmmm", "property": "surface energy and work function", "of": {"face": "(1 1 1)", "termination": "2 Zn, with 2 Y at 0.44 Å beneath it as cut"}, "method": {"name": "r²SCAN on a slab", "program": "dft", "known_error": "In our r²SCAN tests, work functions were 0.2 eV too low on average and up to 0.7 (37 faces of 16 crystals), and five elements' mean surface energies within 21% of measurement; compounds' are untested."}, "notes": ["The surface stress is rough: in our test on one face of a metal, it went from 0.8 to 1.9 N/m with the mesh and the thickness.", "The cut breaks 22.0 Y–Zn (3.08 to 3.11 Å), 4.4 Y–Ge (3.10 Å), 4.4 Y–Y (3.68 to 3.69 Å) and 4.4 Zn–Zn (2.48 Å) bonds per nm², for the two new faces together.", "The slab is bare and stoichiometric. A learned potential (PET-OMat) chose its cut and starting positions, from which r²SCAN relaxed it, with its middle held. A reconstruction may have been missed, and no other thickness was tried."], "values": {"surface_energy_J_per_m2": 1.18, "work_function_eV": 3.71, "tensile_surface_stress_averaged_over_directions_N_per_m": 0.8, "outer_atoms_move_out_from_slab_middle_A": {"Zn": -0.2}}, "structure": {"cell": {"a": 7.387, "b": 8.637, "c": 14.954}, "sites": [["Y", "8f", 0.25, 0.25, 0.25], ["Y", "8g", 0.249, 0, 0], ["Zn", "8i", 0, 0, 0.1651], ["Zn", "16m", 0, 0.2492, 0.0823], ["Ge", "8i", 0, 0, 0.3333]], "relaxed_in": "r²SCAN", "starting_structure": "a calculated one from the Alexandria database", "slab": {"atoms": 24, "thickness_A": 10.5, "surface_cell": {"a": 5.68, "b": 8.34, "gamma": 106.7}}}, "ground_state": {"method": "r²SCAN", "program": "dft", "energy_above_hull_meV_per_atom": 20, "magnetic_order": "none"}, "notes_on_the_results": {"notes": ["Another cut of this face gives 1.11 J/m²."]}, "run_times": {"this_property": ["The learned potential PET-OMat, first guess at the structure, which DFT may not use (12 atoms): 8 s on 4 vCPUs (AMD EPYC).", "The learned potential PET-OMat, screening and relaxations of candidate slabs, 3 runs (at most 112 atoms): from 1.8 min (1 face) to 6.2 min (13 faces) on 16 vCPUs, summing to 9.9 min.", "r²SCAN relaxation in a fixed cell, 5 runs (cell with vacuum): from 31 s (36 atoms, 25 k-points, 4 steps) to 2.3 min (48 atoms, 28 k-points, 7 steps) on 16 vCPUs (AMD EPYC), summing to 4.5 min.", "r²SCAN single point, 9 runs: from 13 s (12 atoms, 1,024 k-points) to 92 s (48 atoms, 50 k-points, cell with vacuum) on 16 vCPUs (AMD EPYC), summing to 6.5 min.", "Together these used 5.6 vCPU-hours.", "These runs were for 5 cuts of its faces together."]}}